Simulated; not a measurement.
{"formula": "YAlTeO6", "space_group": "P-31c", "property": "electric field gradients and quadrupole couplings", "method": {"name": "r²SCAN", "program": "dft", "known_error": "In our tests on 74 crystals, 83 quadrupole couplings of various elements lay typically 10% from the measured ones, and within 25% four times in five, though small ones can be far off."}, "notes": ["The gradients are for atoms at rest. Vzz is the tensor's principal value of largest size. A coupling is the size of eQVzz/h, for the isotope's tabulated quadrupole moment Q (Stone, IAEA, INDC(NDS)-0833, 2021).", "Spin–orbit coupling is left out, which can move the gradients at and beside Te. In our tests it moved some heavy elements' by next to nothing, and Bi's in Bi₂Se₃ by over half.", "The remaining notes are on the crystal's structure and ground state.", "The gap in r²SCAN is typically 20 to 30% too narrow, by our tests."], "values": {"sites": {"Y": {"Vzz_1e21_V_per_m2": -4.33, "asymmetry": 0.0}, "Al": {"Vzz_1e21_V_per_m2": 0.43, "asymmetry": 0.0, "Vzz_axis": "along c", "isotope": "27Al", "quadrupole_coupling_size_MHz": 1.54, "highest_NQR_line_MHz": 0.463}, "Te": {"Vzz_1e21_V_per_m2": 2.42, "asymmetry": 0.0}, "O": {"Vzz_1e21_V_per_m2": 10.1, "asymmetry": 0.5, "isotope": "17O", "quadrupole_coupling_size_MHz": 6.23, "highest_NQR_line_MHz": 1.79}}}, "structure": {"cell": {"a": 5.017, "c": 9.79}, "sites": [["Y", "2b", 0, 0, 0], ["Al", "2c", "1/3", "2/3", 0.25], ["Te", "2d", "2/3", "1/3", 0.25], ["O", "12i", 0.002, 0.3666, 0.1421]], "relaxed_in": "r²SCAN", "starting_structure": "a calculated one from the Alexandria database"}, "ground_state": {"method": "r²SCAN", "program": "dft", "energy_above_hull_meV_per_atom": 0, "magnetic_order": "none"}, "notes_on_the_results": {"notes": ["By Löwdin's projections, Al's p orbital along the axis of Vzz holds 0.43 electrons, and the two across it 0.44 each on average. These counts move charge from anions to cations, so they compare only between sites with like neighbours, and to about 0.03 electron. In our tests an imbalance of under 0.2 electron followed the gradient poorly."]}, "run_times": {"this_property": ["r²SCAN single point with electric field gradients (18 atoms, 256 k-points): 11 s on 4 vCPUs (AMD EPYC).", "r²SCAN single point (18 atoms, 256 k-points): 13 s on 4 vCPUs (AMD EPYC).", "Together these used 96 vCPU-seconds."]}}